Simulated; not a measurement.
{"material": "amorphous SiO₂/largely crystalline HfO₂ with an oxide layer of Dy, at 10.9×10¹⁴ cations/cm²", "family": "thinner and thicker dipole layers between amorphous silica and largely crystalline hafnia", "design": {"dopant": "Dy", "codopant": null, "share": 50, "cations": 12}, "added_cations_1e14_per_cm2": {"Dy": 10.88}, "method": "Learned potentials made this structure. NEP89 quenched the two films, and PET-MAD relaxed them, and then, with every mass set to 25 u, melted the middle of the stack at 5000 K, held it at 3200 K for 4.5 ps, cooled it to 1400 K in 9 ps and then to 100 K, and relaxed it. r²SCAN in our DFT code at 500 eV (PAW, Γ point, dipole correction) then relaxed it for up to 12 steps, towards 0.12 eV/Å. Atoms tagged 0 stayed where the potentials put them, and those tagged 2 moved as one body. The undoped stacks' and crystalline oxides' values were calculated beforehand in our DFT code, with the same PAW files. A threshold shift is the vacuum step of a blank, which is the same stack with a layer of HfO₂, less this stack's. The learned potential is poor for open 4f shells, so it melted Y in place of Dy, and only the DFT relaxation tells the two apart. There Dy is trivalent, with its 4f electrons held in the core, so their levels are left out of the gap. The blank's layer has as many cations as this one. What HSE06 adds to the blank is taken from a blank with eight. No cell was tested for whether bonds still join the silica to the hafnia.", "check_against_measurements": "At this dose the method failed its check. With La, Al and Y, mean shifts from the blank were 0.37 V off, where predicting no shift gives 0.29, though the three came out in the measured order. From the stack with no layer, which wasn't the check's zero, they were 0.20 V off. The measured values were interpolated or scaled from other doses, and the other elements and quantities are unchecked at this one. Measured with Dy alone, in other stacks: about −0.25 V from a 1 nm cap, of which an unknown share reached the interface (Van Elshocht et al., Journal of Vacuum Science and Technology B 27, 209, 2009).", "limits": "There is no silicon channel, gate metal or fixed charge, and the layer was put at the interface by hand. The potentials have no explicit long-range electrostatics. PET-MAD's energies favour large dipoles more than r²SCAN's do, so it probably exaggerates differences between layers. The slab's free faces can set its gap. The melt's height is fixed by an assumed volume for each oxide, which the added thickness mostly repeats.", "note": "This is one small glass. Its step scatters from glass to glass by 0.6 to 1.2 V, depending on the layer, so only the mean of many is a prediction. A state's shares are as our DFT code divides it among the atoms, and another division would give other shares.", "caution": "Some of these results are doubtful; see the notes after them.", "zero_of_the_shifts": "The blank only adds HfO₂ to HfO₂, which should shift nothing, yet its vacuum step lies 0.41 ± 0.05 V from that of the stack with no layer, for an unknown cause. So the zero of these shifts is unsure by about that much, and those from the blank were mostly more negative than the measured ones.", "threshold_shift_of_all_cells_V": {"mean": -0.648, "standard_error": 0.07, "cells": 127, "mean_from_the_stack_with_no_layer": -0.243}, "r2SCAN": {"vacuum_step_hafnia_less_silica_eV": -2.327, "slab_gap_eV": 3.38, "highest_filled_state_shares": {"O": 0.95, "Si": 0.04, "Hf": 0.0, "Dy": 0.02}, "lowest_empty_state_shares": {"O": 0.46, "Si": 0.0, "Hf": 0.53, "Dy": 0.01}, "threshold_shift_V": 1.07, "largest_force_left_eV_per_angstrom": 0.101, "dopants": {"Dy": {"effective_coordination_number": 5.13, "oxygen_bond_angstrom": 2.258, "share_of_its_oxygens_on_Si": 0.38, "share_of_its_oxygens_on_Hf": 0.6}}, "Si_O_Si_bridges": 41, "oxygens_on_one_Si": 14, "O_O_bonds": 0}, "HSE06_on_that_structure": {"vacuum_step_hafnia_less_silica_eV": -2.498, "slab_gap_eV": 4.408}, "structure_from_the_learned_potentials": {"cell_angstrom": [10.5, 10.5, 31.0], "elements": "O Si Si O O Si Si O O Si O O Si O O O O O Si O O O O O O O O O Si O O Si O O O Si Si O O O Si O O O Si O O Si O O Si Si Si O Si O O O O Si O O Si Si Si O Si Si O O O O Hf Hf O Hf Hf O O O Hf Hf O O O O O O O O O O Hf O O O Hf Hf Hf O O O O O O Hf O Hf O O O O O O O O O Hf Hf Hf O O O Hf O O O Hf O O Hf Hf Hf O O Hf O O Hf O O Hf O Hf O O O Dy O Dy Dy O Dy O O Dy O O Dy O Dy O O Dy O O Dy O O O Dy Dy Dy O", "tags": "100010111110100100110000101010101110111100001000010111000110101000100110121112112212122212122221121221112221121211222221211111121211212222111122111111111111111111111111111111", "positions_angstrom": [[10.007, 0.13, 10.09], [2.773, 7.508, 6.308], [5.548, 6.995, 7.112], [3.584, 1.217, 8.053], [2.306, 0.732, 10.295], [3.217, 6.475, 8.819], [10.076, 5.202, 10.86], [1.147, 5.42, 13.898], [1.867, 2.952, 13.312], [4.904, 0.615, 14.621], [8.464, 2.48, 9.326], [2.497, 7.604, 7.908], [1.885, 9.996, 11.263], [8.548, 8.969, 6.15], [0.393, 4.509, 6.887], [1.214, 0.427, 12.569], [6.854, 7.806, 7.624], [10.115, 5.268, 9.25], [3.743, 1.121, 9.644], [5.651, 9.94, 13.776], [9.142, 8.653, 8.721], [6.147, 5.694, 6.351], [2.276, 0.732, 5.921], [8.913, 0.657, 7.687], [0.961, 4.471, 11.356], [10.33, 0.14, 5.543], [3.052, 9.246, 12.034], [8.212, 4.478, 7.594], [8.106, 6.185, 16.026], [4.796, 1.503, 5.771], [8.82, 4.248, 11.305], [2.027, 4.667, 6.841], [3.058, 6.64, 10.413], [8.754, 9.639, 12.329], [4.068, 2.672, 10.044], [0.05, 9.358, 9.141], [5.315, 3.654, 9.829], [5.936, 1.651, 15.319], [4.814, 0.06, 10.123], [3.756, 1.223, 13.619], [6.69, 4.342, 7.051], [7.545, 0.778, 5.427], [4.416, 7.71, 6.156], [2.776, 3.269, 6.431], [8.749, 0.172, 11.118], [5.593, 3.934, 8.194], [2.401, 5.958, 5.873], [9.656, 5.201, 7.702], [9.346, 6.672, 7.091], [8.615, 1.678, 11.825], [8.824, 0.057, 6.155], [1.776, 4.472, 12.735], [2.137, 1.383, 13.583], [1.091, 8.864, 10.323], [1.202, 10.078, 6.248], [2.55, 5.073, 8.329], [4.798, 6.534, 8.473], [9.873, 6.566, 11.631], [5.021, 5.016, 10.6], [6.364, 1.635, 6.184], [6.506, 3.015, 10.748], [6.475, 1.238, 7.766], [8.106, 2.897, 10.854], [3.366, 1.736, 6.538], [7.773, 1.135, 8.75], [0.888, 9.844, 7.839], [4.144, 6.021, 11.494], [8.456, 7.984, 7.416], [6.737, 3.186, 5.939], [3.301, 5.125, 12.635], [7.494, 0.139, 10.027], [1.851, 8.677, 5.655], [6.74, 7.651, 18.85], [4.511, 2.249, 25.147], [6.158, 9.855, 21.901], [4.446, 3.862, 21.307], [1.015, 4.281, 20.847], [2.76, 1.101, 25.571], [2.975, 2.797, 20.262], [7.272, 4.771, 16.384], [2.758, 10.167, 24.044], [6.263, 10.165, 24.042], [0.263, 0.785, 18.688], [4.51, 3.502, 23.565], [5.108, 7.743, 20.02], [6.262, 8.792, 25.512], [9.761, 8.792, 25.523], [8.021, 8.754, 23.561], [0.299, 2.497, 20.618], [2.758, 6.354, 25.573], [6.299, 9.251, 17.515], [4.51, 0.778, 23.756], [9.758, 4.912, 24.048], [8.01, 6.03, 23.753], [6.261, 1.1, 25.57], [5.372, 6.773, 17.528], [8.044, 9.341, 21.269], [4.51, 7.5, 25.144], [0.625, 1.643, 16.772], [1.002, 8.754, 23.561], [8.013, 3.504, 23.564], [4.536, 4.845, 19.526], [1.58, 3.5, 16.789], [8.212, 0.914, 20.867], [1.009, 0.781, 23.755], [2.757, 4.913, 24.05], [4.509, 6.027, 23.758], [4.284, 9.133, 21.243], [1.938, 4.87, 19.087], [6.262, 3.542, 25.518], [2.463, 7.78, 20.612], [8.012, 0.781, 23.752], [9.98, 5.235, 21.994], [7.8, 7.338, 20.95], [1.009, 3.503, 23.568], [2.756, 8.793, 25.512], [6.26, 6.352, 25.571], [8.012, 2.248, 25.146], [6.26, 4.914, 24.047], [9.236, 1.882, 19.329], [4.511, 8.752, 23.561], [2.702, 1.404, 17.867], [8.16, 3.394, 20.314], [3.147, 3.361, 18.174], [6.416, 4.598, 21.875], [2.696, 10.181, 21.937], [9.927, 9.457, 21.837], [8.012, 7.5, 25.143], [2.7, 4.858, 21.915], [9.756, 3.54, 25.522], [7.296, 2.441, 21.802], [8.592, 9.633, 17.238], [1.007, 7.501, 25.145], [3.967, 4.736, 16.87], [9.757, 6.348, 25.573], [9.76, 10.162, 24.046], [9.76, 1.097, 25.573], [1.008, 6.028, 23.757], [5.798, 4.775, 17.83], [9.631, 1.805, 15.343], [3.79, 7.696, 15.084], [8.27, 5.426, 20.753], [2.76, 3.543, 25.523], [1.009, 2.247, 25.15], [7.957, 1.022, 17.819], [1.904, 6.899, 16.994], [9.638, 3.082, 17.715], [5.905, 8.4, 15.424], [7.992, 9.693, 15.394], [2.071, 9.001, 15.678], [7.809, 2.469, 16.152], [7.195, 5.624, 19.052], [3.354, 6.705, 18.861], [10.046, 5.498, 19.65], [1.596, 0.843, 15.036], [5.119, 9.245, 11.744], [5.068, 7.125, 12.146], [10.482, 9.958, 16.558], [9.863, 6.842, 13.702], [0.523, 8.514, 14.286], [0.684, 7.648, 21.732], [9.623, 5.718, 15.743], [4.192, 10.292, 15.884], [5.014, 0.57, 17.83], [5.49, 2.164, 21.273], [4.048, 10.297, 19.652], [2.943, 5.815, 15.284], [5.272, 2.78, 17.984], [8.188, 7.347, 17.21], [7.541, 6.896, 14.7], [2.05, 0.842, 20.111], [9.771, 10.357, 14.18], [0.255, 5.157, 17.568], [8.203, 9.134, 19.264]]}, "structure_after_r2SCAN": {"cell_angstrom": [10.5, 10.5, 31.0], "elements": "O Si Si O O Si Si O O Si O O Si O O O O O Si O O O O O O O O O Si O O Si O O O Si Si O O O Si O O O Si O O Si O O Si Si Si O Si O O O O Si O O Si Si Si O Si Si O O O O Hf Hf O Hf Hf O O O Hf Hf O O O O O O O O O O Hf O O O Hf Hf Hf O O O O O O Hf O Hf O O O O O O O O O Hf Hf Hf O O O Hf O O O Hf O O Hf Hf Hf O O Hf O O Hf O O Hf O Hf O O O Dy O Dy Dy O Dy O O Dy O O Dy O Dy O O Dy O O Dy O O O Dy Dy Dy O", "tags": "100010111110100100110000101010101110111100001000010111000110101000100110121112112212122212122221121221112221121211222221211111121211212222111122111111111111111111111111111111", "positions_angstrom": [[9.964, 0.129, 10.081], [2.773, 7.508, 6.308], [5.548, 6.995, 7.112], [3.584, 1.217, 8.053], [2.27, 0.8, 10.248], [3.217, 6.475, 8.819], [9.997, 5.274, 10.834], [0.942, 5.854, 13.732], [1.568, 3.282, 13.284], [4.709, 1.031, 14.429], [8.474, 2.453, 9.365], [2.497, 7.604, 7.908], [1.787, 10.144, 11.27], [8.548, 8.969, 6.15], [0.393, 4.509, 6.887], [1.073, 0.721, 12.439], [6.854, 7.806, 7.624], [10.115, 5.268, 9.25], [3.736, 1.1, 9.626], [5.468, 10.345, 13.622], [9.142, 8.653, 8.721], [6.147, 5.694, 6.351], [2.276, 0.732, 5.921], [8.913, 0.657, 7.687], [0.983, 4.772, 11.262], [10.33, 0.14, 5.543], [2.894, 9.437, 12.166], [8.212, 4.478, 7.594], [7.862, 6.699, 15.748], [4.796, 1.503, 5.771], [8.936, 4.15, 11.382], [2.027, 4.667, 6.841], [3.052, 6.712, 10.403], [8.726, 9.541, 12.282], [4.153, 2.606, 10.074], [0.05, 9.358, 9.141], [5.326, 3.664, 9.837], [5.705, 2.078, 15.162], [4.731, -0.051, 10.058], [3.564, 1.643, 13.431], [6.69, 4.342, 7.051], [7.545, 0.778, 5.427], [4.416, 7.71, 6.156], [2.776, 3.269, 6.431], [8.69, 0.092, 11.079], [5.593, 3.934, 8.194], [2.401, 5.958, 5.873], [9.656, 5.201, 7.702], [9.346, 6.672, 7.091], [8.557, 1.582, 11.854], [8.824, 0.057, 6.155], [1.617, 4.798, 12.714], [1.946, 1.729, 13.432], [1.074, 8.925, 10.36], [1.202, 10.078, 6.248], [2.55, 5.073, 8.329], [4.798, 6.534, 8.473], [9.582, 6.661, 11.453], [4.914, 4.988, 10.632], [6.364, 1.635, 6.184], [6.552, 3.118, 10.782], [6.475, 1.238, 7.766], [8.134, 2.869, 10.89], [3.366, 1.736, 6.538], [7.773, 1.135, 8.75], [0.888, 9.844, 7.839], [4.101, 6.07, 11.493], [8.456, 7.984, 7.416], [6.737, 3.186, 5.939], [3.2, 5.319, 12.696], [7.446, 0.123, 10.003], [1.851, 8.677, 5.655], [6.484, 8.182, 18.618], [4.228, 2.834, 24.844], [5.881, 10.425, 21.606], [4.169, 4.436, 21.015], [0.741, 4.859, 20.534], [2.476, 1.685, 25.268], [2.708, 3.362, 19.998], [7.062, 5.274, 16.137], [2.474, 10.751, 23.741], [5.98, 10.749, 23.739], [-0.003, 1.316, 18.433], [4.227, 4.086, 23.262], [4.826, 8.285, 19.746], [5.979, 9.377, 25.209], [9.477, 9.376, 25.22], [7.738, 9.338, 23.258], [0.045, 3.07, 20.316], [2.475, 6.938, 25.27], [6.064, 9.794, 17.33], [4.227, 1.362, 23.453], [9.475, 5.496, 23.745], [7.727, 6.614, 23.45], [5.978, 1.684, 25.267], [5.118, 7.311, 17.26], [7.767, 9.904, 20.987], [4.227, 8.084, 24.841], [0.424, 2.142, 16.533], [0.719, 9.338, 23.258], [7.729, 4.088, 23.26], [4.279, 5.399, 19.242], [1.329, 4.009, 16.547], [7.931, 1.47, 20.57], [0.726, 1.365, 23.452], [2.474, 5.497, 23.748], [4.226, 6.611, 23.454], [4.014, 9.7, 20.931], [1.691, 5.426, 18.794], [5.978, 4.126, 25.215], [2.183, 8.377, 20.282], [7.729, 1.365, 23.449], [9.713, 5.816, 21.697], [7.494, 7.891, 20.67], [0.726, 4.087, 23.265], [2.473, 9.377, 25.209], [5.977, 6.936, 25.268], [7.729, 2.832, 24.843], [5.977, 5.498, 23.744], [8.978, 2.448, 19.041], [4.228, 9.336, 23.258], [2.458, 1.938, 17.624], [7.901, 3.951, 20.042], [2.904, 3.9, 17.91], [6.143, 5.174, 21.584], [2.414, 10.735, 21.642], [9.647, 10.041, 21.55], [7.728, 8.084, 24.84], [2.424, 5.454, 21.619], [9.473, 4.124, 25.219], [7.018, 2.994, 21.505], [8.355, 10.153, 17.005], [0.724, 8.085, 24.842], [3.722, 5.258, 16.603], [9.474, 6.932, 25.27], [9.477, 10.746, 23.743], [9.477, 1.681, 25.27], [0.724, 6.613, 23.454], [5.553, 5.31, 17.545], [9.439, 2.274, 15.107], [3.607, 8.194, 14.846], [8.003, 5.984, 20.474], [2.477, 4.127, 25.22], [0.726, 2.831, 24.847], [7.709, 1.558, 17.556], [1.681, 7.417, 16.73], [9.372, 3.627, 17.433], [5.686, 8.845, 15.321], [7.78, 10.186, 15.166], [1.865, 9.43, 15.5], [7.62, 2.984, 15.882], [6.934, 6.155, 18.786], [3.096, 7.24, 18.566], [9.787, 6.036, 19.343], [1.405, 1.219, 14.89], [4.945, 9.282, 11.778], [5.036, 7.163, 12.14], [10.241, 10.433, 16.348], [9.551, 7.426, 13.389], [0.357, 8.95, 14.114], [0.425, 8.243, 21.421], [9.383, 6.281, 15.445], [3.972, 10.74, 15.693], [4.808, 1.132, 17.546], [5.221, 2.738, 20.978], [3.804, 10.868, 19.367], [2.758, 6.326, 14.994], [5.024, 3.338, 17.747], [7.886, 7.87, 16.928], [7.254, 7.388, 14.434], [1.794, 1.4, 19.819], [9.599, 10.787, 14.026], [0.024, 5.695, 17.253], [7.988, 9.642, 19.013]]}, "notes_on_the_results": {"known_limit": "Where our DFT code holds a lanthanide's 4f shell in the core, it uses pslibrary's PAW files with an added f projector. That projector was set by agreement with VASP, so a repeat in VASP isn't wholly independent. "}, "run_times": ["melt and quench of 2 cells with the learned potential PET-MAD, 64 runs (174 atoms): 2,479 to 5,408 s each on 4 vCPUs (AMD EPYC, Intel Xeon).", "r²SCAN relaxation in our DFT code, 127 runs (174 atoms): 151 to 1,354 s each on 16 vCPUs (AMD EPYC, Intel Xeon).", "HSE06 single point in our DFT code, 4 runs (174 atoms): 646 to 1,273 s each on 16 vCPUs (AMD EPYC, Intel Xeon)."]}